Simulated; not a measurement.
{"formula": "PtN2S2", "space_group": "C2/m", "property": "relaxed structure and formation energy", "method": {"name": "r²SCAN+rVV10", "program": "dft", "known_error": "On layered crystals in our tests, it missed measured formation enthalpies by 0.08 eV per atom and volumes by 1.9% on average. Its competing phases and elements may have used any of our builds. Put on one zero, their energies agreed within 0.13 meV per atom in nine of ten, but about one magnetic run in fifty ended in another state."}, "notes": ["A learned potential took the relaxation's first steps, and DFT finished it. No distortion of lower symmetry was looked for, except any that an order of spins or orbitals brings, so the crystal may be unstable against one.", "The values with spin–orbit coupling rest on a further run, with no atom moved. All the others leave it out.", "The hull is built from a list of measured and predicted phases of these elements, in the same method. Most of those were relaxed by a learned potential and then loosely by DFT, which in a few left the potential's cell as it was.", "In our tests the cohesive energies of 22 transition metals missed by 0.4 eV per atom on average, and a compound carries its elements' errors in proportion.", "The formation energy is relative to fcc Pt, N₂ molecules and orthorhombic S₈.", "Our list of phases has no other structure of this formula, so none was compared.", "The gap in r²SCAN+rVV10 is typically 20 to 30% too narrow, by our tests."], "caution": "Some of these results are doubtful; see the notes after them.", "values": {"formation_energy_eV_per_atom": -0.265, "energy_above_hull_meV_per_atom": 20, "cohesive_energy_eV_per_atom": 4.64, "band_gap_eV": 1.99, "gap_is_direct": false, "least_direct_gap_eV": 2.12, "density_g_per_cm3": 4.81, "volume_Å3_per_atom": 19.85, "magnetic_order": "none", "formation_energy_with_spin_orbit_eV_per_atom": -0.267, "band_gap_with_spin_orbit_eV": 1.94, "least_direct_gap_with_spin_orbit_eV": 2.04, "dimensions_of_bonding": 2, "is_polar": false, "nearest_neighbours_Å": {"N–N": 1.09, "Pt–S": 2.39}, "neighbours": {"Pt": "6 S at 2.39 Å [PtS₆ octahedron, angles 85 to 95°]", "N": "1 N at 1.09 Å", "S": "3 Pt at 2.39 Å"}, "shortest_distances_of_other_pairs_Å": {"Pt–Pt": 3.53}, "lowest_mixture_of_other_formulas": [{"formula": "PtS2", "space_group": "P-3m1", "share_of_atoms": 0.6, "formation_energy_eV_per_atom": -0.444, "structure_is_from": "the Materials Project"}, {"formula": "N2", "space_group": "P4_2/mnm", "share_of_atoms": 0.4, "formation_energy_eV_per_atom": -0.047, "structure_is_from": "the Materials Project"}], "energy_above_that_mixture_meV_per_atom": 20}, "structure": {"cell": {"a": 6.117, "b": 3.528, "c": 9.237, "beta": 95.18}, "sites": [["Pt", "2a", 0, 0, 0], ["N", "4i", 0.0416, 0, 0.45], ["S", "4i", 0.3149, 0, 0.8651]], "relaxed_in": "r²SCAN+rVV10", "before_relaxation": {"source": "a calculated one from the Alexandria database", "space_group": "C2/m", "cell": {"a": 6.211, "b": 3.587, "c": 10.529, "beta": 91.35}, "sites": [["Pt", "2a", 0, 0, 0], ["N", "4i", 0.0087, 0, 0.4475], ["S", "4i", 0.3287, 0, 0.8837]]}}, "notes_on_the_results": {"notes": ["In a separate calculation of its elastic constants at 0 K, a strain lowered the structure's energy, so it came out mechanically unstable. These values are for it undistorted.", "Through its 6 S, Pt shares edges with 6 Pt. That count leaves out N.", "The strongest bonds, judged by their lengths, form layers and separate N₂ groups, and the shortest contact between those is N–N at 3.17 Å. That joins two of one kind of part, and not parts of different kinds.", "No moments survive from a start with parallel spins.", "The band gap is indirect, from a point near k = (0.28, 0.06, 0.06) to a point near k = (0, 0.5, 0.5). The least direct gap lies at a point near k = (0.44, 0, −0.53). Here k is in the reciprocal axes of the conventional cell."]}, "run_times": {"relaxation_and_ground_state": ["The learned potential PET-MAD, first guess at the structure, which DFT may not use (5 atoms): 10 s on 4 vCPUs (Intel Xeon).", "r²SCAN+rVV10 single point, 2 runs (5 atoms): 5 s (72 k-points) and 8 s (98 k-points, spin-polarised) on 4 vCPUs (AMD EPYC).", "r²SCAN+rVV10 relaxation, 2 runs (5 atoms, 98 k-points): 6 s (2 steps) and 15 s (10 steps) on 4 vCPUs (AMD EPYC).", "r²SCAN+rVV10 relaxation (5 atoms, 384 k-points, 4 steps): 9 s on 16 vCPUs (AMD EPYC).", "r²SCAN+rVV10 single point with band energies, 3 runs (5 atoms, 98 k-points): from 7 s (bands at 72 k-points) to 11 s (bands at 165 k-points) on 4 vCPUs (AMD EPYC), summing to 25 s.", "r²SCAN+rVV10+SOC single point with band energies (5 atoms, 72 k-points, bands at 15 k-points): 8 s on 4 vCPUs (AMD EPYC).", "Together these used 7.5 vCPU-minutes."]}}